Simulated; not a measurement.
{"series": "Core levels after adsorption of SOCl2 on the metals, nitrides and oxides that meet in selective deposition", "what_changes": "the surface", "about": "These values are gathered from the members' own records, and the series may have further members that aren't given here. A pair of members is compared in the methods that have both. The methods disagree on it if two put it in opposite orders, each by more than any stated margin, and it's otherwise too close to tell if one is within that margin. Signs are counted likewise. A percentage is null where the mean size is within the margin. Agreement between methods doesn't show that they're right.", "quantities": [{"quantity": "O 1s binding energy from the Fermi level, in eV", "methods_and_checks": ["Plane-wave PAW DFT in VASP 6.6.1, as the difference of total energies with and without a core hole, corrected on a surface for the hole's periodic images. Each functional takes the same structure, which r²SCAN+rVV10 in our DFT code relaxed, mostly from a learned potential's proposal. Each element's binding energies are tied to one measured line, so the functionals' agreement on their size shows little, and it's their changes between members that test them. The runs have a frozen core, and on our test molecules r²SCAN's 2p shifts of Al, Si, P and S were on average 6 to 7% larger than all-electron PySCF's, by up to 0.6 eV, and some metals' were off by as large a share or more. A small shift whose initial- and final-state parts nearly cancel can be off by a larger one. A member with unlike atoms of an element gives the sort that its note names. Unless the quantity names an element, that atom can be of another element from one member to the next, as the one that binds comes first. Outside metals each face has its own zero, its vacuum level, so a change of binding energy between faces includes that of their potentials, and spectra wouldn't show it as it stands. Members can differ in their site and coverage, and their own records have the known errors."], "members": [{"member": "Ru(0001), with a quarter layer of O in hcp hollows (2×2)", "note": "1s of O in SOCl2, bonded to S, and to Ru of the surface", "r²SCAN": 531.81, "RPBE": 531.71, "PBEsol": 531.84}, {"member": "bare TiN(100)", "note": "1s of O in SOCl2, bonded to S, and to Ti of the surface; its own record has a doubt; its sort is unchecked against measurements", "r²SCAN": 531.22, "RPBE": 531.12, "PBEsol": 531.27}], "agreement": {"margin": 0.1, "all methods": {"on_each_member's_sign": {"agree": 2, "disagree": 0}, "on_each_pair's_order": {"agree": 1, "disagree": 0}}, "RPBE against r²SCAN": {"on_each_member's_sign": {"agree": 2, "disagree": 0}, "on_each_pair's_order": {"agree": 1, "disagree": 0}, "mean_difference": -0.1, "mean_absolute_difference_as_percent_of_the_mean_size": 0.0, "mean_absolute_difference_in_changes_between_members_as_percent_of_their_mean_size": 0.0}, "PBEsol against r²SCAN": {"on_each_member's_sign": {"agree": 2, "disagree": 0}, "on_each_pair's_order": {"agree": 1, "disagree": 0}, "mean_difference": 0.04, "mean_absolute_difference_as_percent_of_the_mean_size": 0.0, "mean_absolute_difference_in_changes_between_members_as_percent_of_their_mean_size": 3.4}}}, {"quantity": "shift from free SOCl2's O bonded to S, in eV", "methods_and_checks": ["Plane-wave PAW DFT in VASP 6.6.1, as the difference of total energies with and without a core hole, corrected on a surface for the hole's periodic images. Each functional takes the same structure, which r²SCAN+rVV10 in our DFT code relaxed, mostly from a learned potential's proposal. Each element's binding energies are tied to one measured line, so the functionals' agreement on their size shows little, and it's their changes between members that test them. The runs have a frozen core, and on our test molecules r²SCAN's 2p shifts of Al, Si, P and S were on average 6 to 7% larger than all-electron PySCF's, by up to 0.6 eV, and some metals' were off by as large a share or more. A small shift whose initial- and final-state parts nearly cancel can be off by a larger one. A member with unlike atoms of an element gives the sort that its note names. Unless the quantity names an element, that atom can be of another element from one member to the next, as the one that binds comes first. Outside metals each face has its own zero, its vacuum level, so a change of binding energy between faces includes that of their potentials, and spectra wouldn't show it as it stands. Members can differ in their site and coverage, and their own records have the known errors."], "members": [{"member": "Ru(0001), with a quarter layer of O in hcp hollows (2×2)", "note": "1s of O in SOCl2, bonded to S, and to Ru of the surface; counted from free SOCl2's O bonded to S", "r²SCAN": -2.12, "RPBE": -2.28, "PBEsol": -2.06}, {"member": "bare TiN(100)", "note": "1s of O in SOCl2, bonded to S, and to Ti of the surface; counted from free SOCl2's O bonded to S; its own record has a doubt; its sort is unchecked against measurements", "r²SCAN": -5.21, "RPBE": -5.27, "PBEsol": -5.02}, {"member": "hydroxylated monoclinic HfO₂(-111), with 2.3 terminal OH and 2.3 bridging OH per nm²", "note": "1s of O in SOCl2, bonded to S; counted from free SOCl2's O bonded to S; its own record has a doubt; its sort is unchecked against measurements", "r²SCAN": -2.39, "HSE06": -2.29, "PBEsol": -2.41}], "agreement": {"margin": 0.1, "all methods": {"on_each_member's_sign": {"agree": 3, "disagree": 0}, "on_each_pair's_order": {"agree": 3, "disagree": 0}}, "PBEsol against r²SCAN": {"on_each_member's_sign": {"agree": 3, "disagree": 0}, "on_each_pair's_order": {"agree": 3, "disagree": 0}, "mean_difference": 0.0767, "mean_absolute_difference_as_percent_of_the_mean_size": 2.8, "mean_absolute_difference_in_changes_between_members_as_percent_of_their_mean_size": 6.8}, "RPBE against r²SCAN": {"on_each_member's_sign": {"agree": 2, "disagree": 0}, "on_each_pair's_order": {"agree": 1, "disagree": 0}, "mean_difference": -0.11, "mean_absolute_difference_as_percent_of_the_mean_size": 3.0, "mean_absolute_difference_in_changes_between_members_as_percent_of_their_mean_size": 3.2}}}, {"quantity": "Cl 2p3/2 binding energy from the Fermi level, in eV", "methods_and_checks": ["Plane-wave PAW DFT in VASP 6.6.1, as the difference of total energies with and without a core hole, corrected on a surface for the hole's periodic images. Each functional takes the same structure, which r²SCAN+rVV10 in our DFT code relaxed, mostly from a learned potential's proposal. Each element's binding energies are tied to one measured line, so the functionals' agreement on their size shows little, and it's their changes between members that test them. The runs have a frozen core, and on our test molecules r²SCAN's 2p shifts of Al, Si, P and S were on average 6 to 7% larger than all-electron PySCF's, by up to 0.6 eV, and some metals' were off by as large a share or more. A small shift whose initial- and final-state parts nearly cancel can be off by a larger one. A member with unlike atoms of an element gives the sort that its note names. Unless the quantity names an element, that atom can be of another element from one member to the next, as the one that binds comes first. Outside metals each face has its own zero, its vacuum level, so a change of binding energy between faces includes that of their potentials, and spectra wouldn't show it as it stands. Members can differ in their site and coverage, and their own records have the known errors."], "members": [{"member": "Ru(0001), with a quarter layer of O in hcp hollows (2×2)", "note": "2p3/2 of Cl in SOCl2, bonded to S", "r²SCAN": 198.25, "RPBE": 198.27, "PBEsol": 198.29}, {"member": "bare TiN(100)", "note": "2p3/2 of Cl in SOCl2, bonded to Ti of the surface; its own record has a doubt; its sort is unchecked against measurements", "r²SCAN": 198.25, "RPBE": 198.25, "PBEsol": 198.28}], "agreement": {"margin": 0.1, "all methods": {"on_each_member's_sign": {"agree": 2, "disagree": 0}, "on_each_pair's_order": {"agree": 0, "disagree": 0, "too_close_to_tell": 1}}, "RPBE against r²SCAN": {"on_each_member's_sign": {"agree": 2, "disagree": 0}, "on_each_pair's_order": {"agree": 0, "disagree": 0, "too_close_to_tell": 1}, "mean_difference": 0.01, "mean_absolute_difference_as_percent_of_the_mean_size": 0.0, "mean_absolute_difference_in_changes_between_members_as_percent_of_their_mean_size": null}, "PBEsol against r²SCAN": {"on_each_member's_sign": {"agree": 2, "disagree": 0}, "on_each_pair's_order": {"agree": 0, "disagree": 0, "too_close_to_tell": 1}, "mean_difference": 0.035, "mean_absolute_difference_as_percent_of_the_mean_size": 0.0, "mean_absolute_difference_in_changes_between_members_as_percent_of_their_mean_size": null}}}, {"quantity": "shift from free SOCl2's Cl bonded to S, in eV", "methods_and_checks": ["Plane-wave PAW DFT in VASP 6.6.1, as the difference of total energies with and without a core hole, corrected on a surface for the hole's periodic images. Each functional takes the same structure, which r²SCAN+rVV10 in our DFT code relaxed, mostly from a learned potential's proposal. Each element's binding energies are tied to one measured line, so the functionals' agreement on their size shows little, and it's their changes between members that test them. The runs have a frozen core, and on our test molecules r²SCAN's 2p shifts of Al, Si, P and S were on average 6 to 7% larger than all-electron PySCF's, by up to 0.6 eV, and some metals' were off by as large a share or more. A small shift whose initial- and final-state parts nearly cancel can be off by a larger one. A member with unlike atoms of an element gives the sort that its note names. Unless the quantity names an element, that atom can be of another element from one member to the next, as the one that binds comes first. Outside metals each face has its own zero, its vacuum level, so a change of binding energy between faces includes that of their potentials, and spectra wouldn't show it as it stands. Members can differ in their site and coverage, and their own records have the known errors."], "members": [{"member": "Ru(0001), with a quarter layer of O in hcp hollows (2×2)", "note": "2p3/2 of Cl in SOCl2, bonded to S; counted from free SOCl2's Cl bonded to S", "r²SCAN": -2.97, "RPBE": -3.03, "PBEsol": -2.83}, {"member": "bare TiN(100)", "note": "2p3/2 of Cl in SOCl2, bonded to Ti of the surface; counted from free SOCl2's Cl bonded to S; its own record has a doubt; its sort is unchecked against measurements", "r²SCAN": -5.47, "RPBE": -5.45, "PBEsol": -5.24}, {"member": "hydroxylated monoclinic HfO₂(-111), with 2.3 terminal OH and 2.3 bridging OH per nm²", "note": "2p3/2 of Cl in SOCl2, bonded to S, and to Hf of the surface; counted from free SOCl2's Cl bonded to S; its own record has a doubt; its sort is unchecked against measurements", "r²SCAN": -3.04, "HSE06": -3.05, "PBEsol": -3.0}], "agreement": {"margin": 0.1, "all methods": {"on_each_member's_sign": {"agree": 3, "disagree": 0}, "on_each_pair's_order": {"agree": 2, "disagree": 0, "too_close_to_tell": 1}}, "PBEsol against r²SCAN": {"on_each_member's_sign": {"agree": 3, "disagree": 0}, "on_each_pair's_order": {"agree": 2, "disagree": 0, "too_close_to_tell": 1}, "mean_difference": 0.137, "mean_absolute_difference_as_percent_of_the_mean_size": 3.6, "mean_absolute_difference_in_changes_between_members_as_percent_of_their_mean_size": 7.6}, "RPBE against r²SCAN": {"on_each_member's_sign": {"agree": 2, "disagree": 0}, "on_each_pair's_order": {"agree": 1, "disagree": 0}, "mean_difference": -0.02, "mean_absolute_difference_as_percent_of_the_mean_size": 0.9, "mean_absolute_difference_in_changes_between_members_as_percent_of_their_mean_size": 3.2}}}, {"quantity": "S 2p3/2 binding energy from the Fermi level, in eV", "methods_and_checks": ["Plane-wave PAW DFT in VASP 6.6.1, as the difference of total energies with and without a core hole, corrected on a surface for the hole's periodic images. Each functional takes the same structure, which r²SCAN+rVV10 in our DFT code relaxed, mostly from a learned potential's proposal. Each element's binding energies are tied to one measured line, so the functionals' agreement on their size shows little, and it's their changes between members that test them. The runs have a frozen core, and on our test molecules r²SCAN's 2p shifts of Al, Si, P and S were on average 6 to 7% larger than all-electron PySCF's, by up to 0.6 eV, and some metals' were off by as large a share or more. A small shift whose initial- and final-state parts nearly cancel can be off by a larger one. A member with unlike atoms of an element gives the sort that its note names. Unless the quantity names an element, that atom can be of another element from one member to the next, as the one that binds comes first. Outside metals each face has its own zero, its vacuum level, so a change of binding energy between faces includes that of their potentials, and spectra wouldn't show it as it stands. Members can differ in their site and coverage, and their own records have the known errors."], "members": [{"member": "Ru(0001), with a quarter layer of O in hcp hollows (2×2)", "note": "2p3/2 of S in SOCl2, bonded to O and 2 Cl", "r²SCAN": 165.72, "RPBE": 165.53, "PBEsol": 165.58}, {"member": "bare TiN(100)", "note": "2p3/2 of S in SOCl2, bonded to O; its own record has a doubt; its sort is unchecked against measurements", "r²SCAN": 162.57, "RPBE": 162.6, "PBEsol": 162.7}], "agreement": {"margin": 0.1, "all methods": {"on_each_member's_sign": {"agree": 2, "disagree": 0}, "on_each_pair's_order": {"agree": 1, "disagree": 0}}, "RPBE against r²SCAN": {"on_each_member's_sign": {"agree": 2, "disagree": 0}, "on_each_pair's_order": {"agree": 1, "disagree": 0}, "mean_difference": -0.08, "mean_absolute_difference_as_percent_of_the_mean_size": 0.1, "mean_absolute_difference_in_changes_between_members_as_percent_of_their_mean_size": 7.0}, "PBEsol against r²SCAN": {"on_each_member's_sign": {"agree": 2, "disagree": 0}, "on_each_pair's_order": {"agree": 1, "disagree": 0}, "mean_difference": -0.005, "mean_absolute_difference_as_percent_of_the_mean_size": 0.1, "mean_absolute_difference_in_changes_between_members_as_percent_of_their_mean_size": 8.6}}}, {"quantity": "shift from free SOCl2's S bonded to O and 2 Cl, in eV", "methods_and_checks": ["Plane-wave PAW DFT in VASP 6.6.1, as the difference of total energies with and without a core hole, corrected on a surface for the hole's periodic images. Each functional takes the same structure, which r²SCAN+rVV10 in our DFT code relaxed, mostly from a learned potential's proposal. Each element's binding energies are tied to one measured line, so the functionals' agreement on their size shows little, and it's their changes between members that test them. The runs have a frozen core, and on our test molecules r²SCAN's 2p shifts of Al, Si, P and S were on average 6 to 7% larger than all-electron PySCF's, by up to 0.6 eV, and some metals' were off by as large a share or more. A small shift whose initial- and final-state parts nearly cancel can be off by a larger one. A member with unlike atoms of an element gives the sort that its note names. Unless the quantity names an element, that atom can be of another element from one member to the next, as the one that binds comes first. Outside metals each face has its own zero, its vacuum level, so a change of binding energy between faces includes that of their potentials, and spectra wouldn't show it as it stands. Members can differ in their site and coverage, and their own records have the known errors."], "members": [{"member": "Ru(0001), with a quarter layer of O in hcp hollows (2×2)", "note": "2p3/2 of S in SOCl2, bonded to O and 2 Cl; counted from free SOCl2's S bonded to O and 2 Cl", "r²SCAN": -3.46, "RPBE": -3.53, "PBEsol": -3.28}, {"member": "bare TiN(100)", "note": "2p3/2 of S in SOCl2, bonded to O; counted from free SOCl2's S bonded to O and 2 Cl; its own record has a doubt; its sort is unchecked against measurements", "r²SCAN": -9.12, "RPBE": -8.86, "PBEsol": -8.55}, {"member": "hydroxylated monoclinic HfO₂(-111), with 2.3 terminal OH and 2.3 bridging OH per nm²", "note": "2p3/2 of S in SOCl2, bonded to O and Cl, and to O of the surface; counted from free SOCl2's S bonded to O and 2 Cl; its own record has a doubt; its sort is unchecked against measurements. Its energy was slow to settle, probably as electrons drifted into a level that the hole pulls down, so every functional's value may include some or all of that transfer.", "r²SCAN": -2.43, "HSE06": -2.26, "PBEsol": -2.46}], "agreement": {"margin": 0.1, "all methods": {"on_each_member's_sign": {"agree": 3, "disagree": 0}, "on_each_pair's_order": {"agree": 3, "disagree": 0}}, "PBEsol against r²SCAN": {"on_each_member's_sign": {"agree": 3, "disagree": 0}, "on_each_pair's_order": {"agree": 3, "disagree": 0}, "mean_difference": 0.24, "mean_absolute_difference_as_percent_of_the_mean_size": 5.2, "mean_absolute_difference_in_changes_between_members_as_percent_of_their_mean_size": 9.0}, "RPBE against r²SCAN": {"on_each_member's_sign": {"agree": 2, "disagree": 0}, "on_each_pair's_order": {"agree": 1, "disagree": 0}, "mean_difference": 0.095, "mean_absolute_difference_as_percent_of_the_mean_size": 2.6, "mean_absolute_difference_in_changes_between_members_as_percent_of_their_mean_size": 5.8}}}, {"quantity": "shift from the substrate's own line, of a surface atom that the species has changed, in eV", "methods_and_checks": ["Plane-wave PAW DFT in VASP 6.6.1, as the difference of total energies with and without a core hole, corrected on a surface for the hole's periodic images. Each functional takes the same structure, which r²SCAN+rVV10 in our DFT code relaxed, mostly from a learned potential's proposal. Each element's binding energies are tied to one measured line, so the functionals' agreement on their size shows little, and it's their changes between members that test them. The runs have a frozen core, and on our test molecules r²SCAN's 2p shifts of Al, Si, P and S were on average 6 to 7% larger than all-electron PySCF's, by up to 0.6 eV, and some metals' were off by as large a share or more. A small shift whose initial- and final-state parts nearly cancel can be off by a larger one. A member with unlike atoms of an element gives the sort that its note names. Unless the quantity names an element, that atom can be of another element from one member to the next, as the one that binds comes first. Outside metals each face has its own zero, its vacuum level, so a change of binding energy between faces includes that of their potentials, and spectra wouldn't show it as it stands. Members can differ in their site and coverage, and their own records have the known errors."], "members": [{"member": "Ru(0001), with a quarter layer of O in hcp hollows (2×2)", "note": "3d5/2 of surface Ru bonded to 9 Ru, and to O of the species", "r²SCAN": -0.32, "RPBE": -0.3, "PBEsol": -0.26}, {"member": "bare TiN(100)", "note": "2p3/2 of surface Ti bonded to 5 N, and to O of the species; its own record has a doubt; its sort is unchecked against measurements", "r²SCAN": 0.48, "RPBE": 0.39, "PBEsol": 0.37}, {"member": "hydroxylated monoclinic HfO₂(-111), with 2.3 terminal OH and 2.3 bridging OH per nm²", "note": "4f7/2 of surface Hf bonded to 6 O, and to Cl of the species; its own record has a doubt; its sort is unchecked against measurements", "r²SCAN": 0.19, "HSE06": 0.2, "PBEsol": 0.18}], "agreement": {"margin": 0.1, "all methods": {"on_each_member's_sign": {"agree": 3, "disagree": 0}, "on_each_pair's_order": {"agree": 3, "disagree": 0}}, "PBEsol against r²SCAN": {"on_each_member's_sign": {"agree": 3, "disagree": 0}, "on_each_pair's_order": {"agree": 3, "disagree": 0}, "mean_difference": -0.02, "mean_absolute_difference_as_percent_of_the_mean_size": 18.2, "mean_absolute_difference_in_changes_between_members_as_percent_of_their_mean_size": 21.2}, "RPBE against r²SCAN": {"on_each_member's_sign": {"agree": 2, "disagree": 0}, "on_each_pair's_order": {"agree": 1, "disagree": 0}, "mean_difference": -0.035, "mean_absolute_difference_as_percent_of_the_mean_size": 13.7, "mean_absolute_difference_in_changes_between_members_as_percent_of_their_mean_size": 13.7}}}]}